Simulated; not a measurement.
{"formula": "ZnBeSe2", "space_group": "Pna2_1", "property": "lattice thermal conductivity", "of": {"temperature_K": 600}, "method": {"name": "the phonons' Boltzmann equation with three-phonon, four-phonon and isotope scattering, and wave-like tunnelling between branches, on forces from r²SCAN", "program": "The DFT code, phono3py 4.13 and FourPhonon 1.3, with our own scripts for the force constants", "known_error": "In our test of r²SCAN near 300 K on 44 crystals that are bonded in three dimensions, it lay typically 13% above single crystals' measured values and 50% above polycrystals', and one in ten was off by a factor of 2."}, "notes": ["Zn and Be are ordered here on sites with like surroundings, over which a real sample may mix them at random. The conductivity is the ordered model's. Scattering by disorder is left out, so the disordered alloy's may be several times lower, above all where it mixes unlike masses.", "The conductivity is a mean over directions, for the perfect lattice as it is at 0 K, whether or not that survives to this temperature.", "The force constants were fitted to the forces in 86 randomly displaced supercells, with Born charges found by perturbation theory with r²SCAN.", "The strongest bonds set the cubic forces' share, which says little of a loosely held atom.", "The carriers' medians are weighted by the heat that each mode carries, and that of the free path needn't be the product of the other two. These medians follow whichever modes still carry the heat, so more scattering can raise them.", "Branches are counted from the lowest at each wavevector.", "The phonons' mesh has 441 wavevectors, and a listed mode's share of the heat is that of all its equivalent wavevectors together. The modes nearest Γ also stand for the longer waves that the mesh misses, so their shares, and those of the lowest frequencies, depend on the mesh.", "Tunnelling between branches is in the conductivity, and is left out of the shares of the heat and of the medians.", "The grains' walls are taken to scatter every phonon. The values by axis within one grain have the bulk crystal's tunnelling.", "An element's sites are numbered in the order in which the structure lists them.", "Wavevectors q are in the reciprocal axes of the conventional cell.", "The remaining notes are on the crystal's structure and ground state.", "The gap in r²SCAN is typically 20 to 30% too narrow, by our tests."], "values": {"conductivity_W_per_m_K": 6.8, "conductivity_by_axis_W_per_m_K": {"a": 6.5, "b": 6.6, "c": 7.5}, "isotopically_pure_conductivity_W_per_m_K": 7.0, "conductivity_in_100_nm_grains_W_per_m_K": 3.8, "conductivity_by_axis_within_one_100_nm_grain_W_per_m_K": {"a": 3.6, "b": 3.7, "c": 4.0}, "frequency_below_which_heat_is_carried_in_100_nm_grains_cm-1": {"50%": 62, "90%": 165}, "percent_of_heat_by_the_lowest_three_branches_in_100_nm_grains": 64, "lattice_thermal_diffusivity_mm2_per_s": 3.4, "isochoric_heat_capacity_MJ_per_m3_K": 2.02, "heat_carriers": {"median_free_path_nm": 67, "median_speed_km_per_s": 2.5, "median_lifetime_ps": 26, "percent_of_heat_capacity_that_carries_half_the_heat": 0.7}, "frequency_below_which_heat_is_carried_cm-1": {"50%": 48, "90%": 145}, "percent_of_heat_by_frequency_cm-1": {"0 to 20": 12, "20 to 40": 25, "40 to 60": 28, "60 to 80": 17, "80 to 100": 3, "100 to 120": 1, "120 to 140": 2, "140 to 160": 4, "160 to 180": 4, "over 180": 3}, "percent_of_heat_by_branch": {"1": 33, "2": 25, "3": 20, "4": 3, "5": 1, "6": 1, "7 to 48": 16}, "modes_that_carry_the_most_heat": [{"branch": 1, "at": "q = (0, 0, 1/9)", "equivalent_wavevectors": 2, "frequency_cm-1": 15, "speed_km_per_s": 2.5, "lifetime_ps": 410, "percent_of_heat": 3.6}, {"branch": 2, "at": "q = (0, 0, 1/9)", "equivalent_wavevectors": 2, "frequency_cm-1": 15, "speed_km_per_s": 2.6, "lifetime_ps": 310, "percent_of_heat": 3.0}, {"branch": 3, "at": "q = (1/7, 1/7, 1/9)", "equivalent_wavevectors": 8, "frequency_cm-1": 54, "speed_km_per_s": 4.5, "lifetime_ps": 26, "percent_of_heat": 2.8}, {"branch": 1, "at": "q = (0, 1/7, 1/9)", "equivalent_wavevectors": 4, "frequency_cm-1": 23, "speed_km_per_s": 2.7, "lifetime_ps": 120, "percent_of_heat": 2.5}, {"branch": 3, "at": "q = (1/7, 0, 1/9)", "equivalent_wavevectors": 4, "frequency_cm-1": 45, "speed_km_per_s": 4.7, "lifetime_ps": 38, "percent_of_heat": 2.5}, {"branch": 1, "at": "q = (1/7, 0, 0)", "equivalent_wavevectors": 2, "frequency_cm-1": 19, "speed_km_per_s": 2.6, "lifetime_ps": 180, "percent_of_heat": 2.4}, {"branch": 3, "at": "q = (0, 1/7, 1/9)", "equivalent_wavevectors": 4, "frequency_cm-1": 42, "speed_km_per_s": 4.8, "lifetime_ps": 34, "percent_of_heat": 2.1}, {"branch": 3, "at": "q = (0, 1/7, 0)", "equivalent_wavevectors": 2, "frequency_cm-1": 32, "speed_km_per_s": 5.0, "lifetime_ps": 51, "percent_of_heat": 2.0}], "heat_capacity_weighted_anharmonic_linewidth_percent_of_frequency": 1.7, "cubic_forces_at_classical_thermal_displacements_percent_of_harmonic": 26, "four_phonon_percent_of_heat_carrying_phonons_scattering": 14, "tunnelling_percent_of_conductivity": 3}, "structure": {"cell": {"a": 6.584, "b": 7.651, "c": 6.283}, "sites": [["Zn", "4a", 0.0872, 0.1239, 0], ["Be", "4a", 0.0776, 0.6255, 0.0015], ["Se", "4a", 0.0683, 0.6108, 0.6435], ["Se", "4a", 0.0976, 0.1392, 0.6108]], "relaxed_in": "r²SCAN", "starting_structure": "a calculated one from the Alexandria database"}, "ground_state": {"method": "r²SCAN", "program": "dft", "energy_above_hull_meV_per_atom": 13, "magnetic_order": "none"}, "notes_on_the_results": {"notes": ["The conductivity would be 20% higher without four-phonon scattering, and 2% lower in the relaxation-time approximation.", "Our own correction for the longest sound waves, which phono3py's mesh samples poorly, gives 15% of the conductivity.", "Tunnelling isn't calculated again for the mean values without four-phonon scattering, with one isotope of each element and in grains, but is held at 0.18 W/(m K).", "By the fitted force constants, the lowest optical mode at Γ is 70 cm⁻¹, moving the atoms mostly along a, with 52% of its kinetic energy on Se (37% on Se1 and 15% on Se2) and 47% on Zn; and the lowest mode of the waves that double the cell, at q = (0, 1/2, 0), is 55 cm⁻¹, moving the atoms mostly along c, with 61% of its kinetic energy on Se (34% on Se2 and 27% on Se1) and 36% on Zn.", "A separate calculation of its harmonic spectrum, by frozen waves, found no imaginary mode at its own wavevectors."]}, "run_times": {"this_property": ["Drawing of randomly displaced supercells: 2 s on 4 vCPUs (Intel Xeon).", "r²SCAN single point, 90 runs: from 9 s (48 atoms, 2×2×2 k-mesh) to 52 s (80 atoms, 2×2×2 k-mesh) on 16 vCPUs, summing to 35 min.", "r²SCAN DFPT permittivity and Born charges with their ground state (16 atoms, 36 k-points, further k-points of its own for the field's response): 31 s on 16 vCPUs (AMD EPYC).", "phono3py and FourPhonon, phonon Boltzmann transport with three-phonon scattering and randomly sampled four-phonon processes, after a fit of force constants to given forces (16 atoms, 441 three-phonon q-points): 2.9 min on 16 vCPUs (Intel Xeon).", "Together these used 10 vCPU-hours."]}}